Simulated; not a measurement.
{"formula": "YRh2", "space_group": "Fd-3m", "property": "relaxed structure and ground state", "method": {"name": "PBEsol", "program": "dft", "in_general": "The crystal is relaxed with density functional theory in a plane-wave PAW code, using PBEsol, a GGA functional, with spin. DFT starts from a learned potential's guess (PET-MAD or PET-OMat) where that lies near the starting structure, and from the starting structure too where the guess goes far. A few collinear magnetic orders are tried wherever a moment survives, and the relaxation keeps the starting symmetry unless such an order lowers it. All this is at 0 K, for perfectly ordered crystals, without zero-point energy, spin–orbit coupling, a Hubbard U or long-range dispersion forces."}, "values": {"volume_Å3_per_atom": 17.19, "density_g_per_cm3": 9.49, "formation_energy_eV_per_atom": -0.729, "band_gap_eV": 0.0, "magnetic_order": "none"}, "structure": {"origin_choice": 2, "cell": {"a": 7.444}, "sites": [["Y", "8a", 0.125, 0.125, 0.125], ["Rh", "16d", 0.5, 0.5, 0.5]], "relaxed_in": "PBEsol", "starting_structure": "a measured one from the Crystallography Open Database", "before_relaxation": {"space_group": "Fd-3m", "origin_choice": 2, "cell": {"a": 7.488}, "sites": [["Y", "8a", 0.125, 0.125, 0.125], ["Rh", "16d", 0.5, 0.5, 0.5]]}}, "measured": ["Measured at an unlisted temperature: a = 7.488 Å (Transactions of the American Society for Metals 53, 479, 1961; COD 1537870). The relaxed volume is 1.8% smaller."], "notes_on_the_results": {"notes": ["Relaxed YRh₂: space group Fd-3m, 6 atoms in the primitive cell, 17.19 Å³ per atom, 9.49 g/cm³", "Neighbours: Y has 12 Rh at 3.09 Å and 4 Y at 3.22 Å. Rh has 6 Rh at 2.63 Å and 6 Y at 3.09 Å [icosahedron].", "Formation energy: −0.729 eV per atom, from hcp Y (space group P6_3/mmc) and fcc Rh (space group Fm-3m).", "Magnetism: no moments. No lower state came from starting with parallel spins.", "Band gap (PBEsol): none, so it is a metal. The density of states at the Fermi level, averaged over about 0.1 eV, is 0.49 per eV per atom."]}, "run_times": {"this_calculation": ["PBEsol single point, 5 runs (6 atoms): from 10 s (7×7×7 k-mesh, light settings) to 21 s (5×5×5 k-mesh, spin-polarised) on 4 vCPUs (Intel Xeon), summing to 71 s.", "PBEsol relaxation (6 atoms, 7×7×7 k-mesh, 6 steps): 12 s on 4 vCPUs (Intel Xeon).", "PBEsol single point with band energies (6 atoms, 432 k-points, bands at 83 k-points): 16 s on 4 vCPUs (Intel Xeon).", "Together these used 6.6 vCPU-minutes."]}}